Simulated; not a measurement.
{"formula": "C8H9NO2", "space_group": "P2_1/c", "property": "relaxed structure and formation energy", "method": {"name": "r²SCAN+rVV10", "program": "dft", "known_error": "On molecular and organic crystals with hydrogen in our tests, none with a Hubbard U, it put 14 formation energies 0.1 eV per atom below their measured enthalpies, and made volumes 5% too small, on average. Its competing phases and elements may have used any of our builds. Put on one zero, their energies agreed within 0.13 meV per atom in nine of ten, but about one magnetic run in fifty ended in another state."}, "notes": ["The hull is built from a list of measured and predicted phases of these elements, in the same method. Most of those were relaxed by a learned potential and then loosely by DFT, which in a few left the potential's cell as it was.", "The formation energy leaves out zero-point energy, which matters with so much hydrogen.", "The cohesive energy is relative to free atoms, and not to free molecules.", "An organic compound can lie far above the hull and still keep, since its bonds change only over high barriers.", "The groups are judged by their atoms' distances, and leave out bonds to metals.", "A label such as C1 counts that element's sites, in the structure's order.", "The formation energy is relative to graphite, H₂ molecules, O₂ molecules and N₂ molecules.", "In a crystal of molecules, the gap in r²SCAN+rVV10 was typically 35 to 45% narrower than by G₀W₀ in our tests."], "structure": {"cell": {"a": 13.095, "b": 3.741, "c": 13.995, "beta": 92.03}, "sites": [["C", "4e", 0.0936, 0.1756, 0.3287], ["C", "4e", 0.1955, 0.1832, 0.8455], ["C", "4e", 0.226, 0.024, 0.9331], ["C", "4e", 0.2663, 0.2063, 0.7731], ["C", "4e", 0.3254, 0.6038, 0.4493], ["C", "4e", 0.3546, 0.734, 0.0441], ["C", "4e", 0.3647, 0.0787, 0.7879], ["C", "4e", 0.3934, 0.5733, 0.3757], ["H", "4e", 0.0759, 0.0374, 0.2617], ["H", "4e", 0.0929, 0.0981, 0.9815], ["H", "4e", 0.1132, 0.6601, 0.0869], ["H", "4e", 0.2418, 0.1711, 0.2058], ["H", "4e", 0.301, 0.5247, 0.0635], ["H", "4e", 0.3539, 0.568, 0.6016], ["H", "4e", 0.4196, 0.0958, 0.7319], ["H", "4e", 0.4311, 0.6191, 0.0431], ["H", "4e", 0.4704, 0.6747, 0.3875], ["O", "4e", 0.0678, 0.5666, 0.135], ["O", "4e", 0.16, 0.5035, 0.5053], ["N", "4e", 0.0256, 0.2158, 0.3918]], "relaxed_in": "r²SCAN+rVV10", "before_relaxation": {"source": "a measured one from the Crystallography Open Database", "space_group": "P2_1/c", "cell": {"a": 13.249, "b": 3.951, "c": 14.402, "beta": 90.32}, "sites": [["C", "4e", 0.0962, 0.2023, 0.3303], ["C", "4e", 0.1963, 0.1629, 0.8451], ["C", "4e", 0.2264, 0.013, 0.929], ["C", "4e", 0.2674, 0.1796, 0.7735], ["C", "4e", 0.3226, 0.6125, 0.4432], ["C", "4e", 0.3516, 0.7334, 0.0348], ["C", "4e", 0.3628, 0.0563, 0.7868], ["C", "4e", 0.3901, 0.5872, 0.3705], ["H", "4e", 0.0846, 0.0803, 0.2775], ["H", "4e", 0.101, 0.075, 0.9873], ["H", "4e", 0.106, 0.655, 0.1], ["H", "4e", 0.2487, 0.2154, 0.2161], ["H", "4e", 0.3078, 0.5451, 0.05], ["H", "4e", 0.3491, 0.6031, 0.5823], ["H", "4e", 0.4089, 0.0699, 0.7387], ["H", "4e", 0.4196, 0.6459, 0.0325], ["H", "4e", 0.4566, 0.6736, 0.381], ["O", "4e", 0.0639, 0.5895, 0.1361], ["O", "4e", 0.16, 0.5118, 0.5018], ["N", "4e", 0.0276, 0.2337, 0.391]]}}, "values": {"formation_energy_eV_per_atom": -0.178, "energy_above_hull_meV_per_atom": 250, "cohesive_energy_eV_per_atom": 4.84, "band_gap_eV": 3.03, "gap_is_direct": false, "least_direct_gap_eV": 3.08, "density_g_per_cm3": 1.47, "volume_Å3_per_atom": 8.57, "magnetic_order": "none", "covalent_groups_of_non_metals_per_formula_unit": {"C8H9NO2": 1}, "dimensions_of_bonding": 0, "is_polar": false, "nearest_neighbours_Å": {"H–O": 0.98, "C–H": 1.08, "C–N": 1.29, "C–O": 1.36, "C–C": 1.38}, "neighbours": {"C1": "1 H at 1.09 Å, 1 N at 1.29 Å and 1 C at 1.45 Å (N–C–C 120°)", "C2 and C5": "3 C at 1.39 to 1.50 Å", "C3": "1 O at 1.36 Å and 2 C at 1.40 and 1.41 Å", "C4, C7 and C8": "1 H at 1.08 to 1.09 Å and 2 C at 1.38 to 1.40 Å (C–C–C 120 to 122°)", "C6": "3 H at 1.09 Å and 1 C at 1.50 Å", "H1, H4, H5, H6, H7, H8 and H9": "1 C at 1.08 to 1.09 Å", "H2": "1 O at 1.00 Å, facing 1 N at 1.66 Å (O–H···N 148°)", "H3": "1 O at 0.98 Å, facing 1 O at 1.82 Å (O–H···O 155°)", "O1": "1 H at 0.98 Å and 1 N at 1.38 Å", "O2": "1 H at 1.00 Å and 1 C at 1.36 Å", "N": "1 C at 1.29 Å and 1 O at 1.38 Å (C–N–O 113°)"}, "lowest_mixture_of_other_formulas": [{"formula": "C", "share_of_atoms": 0.375}, {"formula": "NH3·H2O", "space_group": "Pbca", "share_of_atoms": 0.35, "formation_energy_eV_per_atom": -0.675}, {"formula": "H2O", "space_group": "R-3", "share_of_atoms": 0.15, "formation_energy_eV_per_atom": -1.067, "structure_is_from": "the Materials Project"}, {"formula": "CH4", "space_group": "I-43m", "share_of_atoms": 0.125, "formation_energy_eV_per_atom": -0.258, "structure_is_from": "the Materials Project"}], "energy_above_that_mixture_meV_per_atom": 250}, "measured": ["Measured at 298 K: a = 13.249 Å, b = 3.951 Å, c = 14.402 Å and β = 90.32° (Forgan et al., Chemical Communications (Cambridge, United Kingdom), 2007; COD 7102313). The relaxed volume is 9.1% smaller. In the measured cell, the relaxed fractional coordinates put every atom but H within 0.14 Å of its measured place, and every H within 0.32 Å. A measured place of H is often rough, above all where it was found with X-rays, which hardly see H and put it too near the atom that it is bonded to."], "notes_on_the_results": {"notes": ["DFT reaches this structure both by itself and after a learned potential has taken the relaxation's first steps. No distortion of lower symmetry was looked for, except any that an order of spins or orbitals brings, so the crystal may be unstable against one.", "Its volume ends 9% smaller than in the measured structure from which it began. The calculation leaves out thermal and zero-point expansion.", "The strongest bonds, judged by their lengths, form separate C₈H₉O₂N groups, and the shortest contact between those is H–O at 1.82 Å. Between atoms other than H it is O–O at 2.74 Å.", "Another structure of this formula, one from the Materials Project in space group P2_1/c too, made of separate C₈H₉O₂N molecules whose atoms are bonded differently, lies 101 meV per atom below the crystal. That structure has a formation energy of −0.279 eV per atom and 8.9 Å³ per atom, and is listed with 80 atoms in its primitive cell. On its own mesh of k-points, that structure's gap is 3.5 eV in r²SCAN+rVV10.", "No moments survive from a start with parallel spins.", "The band gap is indirect, from the zone-boundary point k = (0.5, 0, 0) to the zone-boundary point k = (0.5, 0.5, 0). The least direct gap lies at a point near k = (0.33, 0, −0.17). Here k is in the reciprocal axes of the conventional cell."]}, "run_times": {"relaxation_and_ground_state": ["The learned potential PET-MAD, first guess at the structure, which DFT may not use (80 atoms): 57 s on 4 vCPUs (AMD EPYC).", "r²SCAN+rVV10 single point, 2 runs (80 atoms, 12 k-points, spin-polarised): 36 to 39 s each on 16 vCPUs (Intel Xeon).", "r²SCAN+rVV10 relaxation, 5 runs (80 atoms): from 10 s (18 k-points, 2 steps) to 67 s (12 k-points, 16 steps) on 16 vCPUs, summing to 2.7 min.", "r²SCAN+rVV10 single point with band energies, 3 runs (80 atoms, 18 k-points): from 6 s (bands at 15 k-points) to 14 s (bands at 37 k-points) on 16 vCPUs (AMD EPYC), summing to 31 s.", "Together these used 75 vCPU-minutes."]}}